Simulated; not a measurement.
{"formula": "Cu0.375Ag0.625GaS2", "space_group": "I-42d", "property": "random alloy", "of": {"alloy": "Cu1-xAgxGaS2", "x": 0.625}, "method": {"name": "r²SCAN on a special quasirandom cell of 128 atoms, at 0 K and without the entropy of mixing; the gap is HSE06's without spin–orbit coupling, self-consistent on one k-point, plus what a dense mesh adds in the end members, and with degenerate band edges averaged", "program": "The DFT code, and icet 4.0 for the arrangement", "known_error": "In our tests on 14 alloys of tetrahedral semiconductors, the gap (with spin–orbit coupling, where that was calculated) was on average 0.2 eV narrower than the measured one (mostly at low temperature); outside the nitrides the bowing was on average 0.1 eV off, and usually too small; and six alloys' interaction parameters lay on average 0.03 eV from those fitted to phase diagrams, usually above."}, "notes": ["The distances are means over each shared site's 4 nearest atoms.", "The formation energy is relative to fcc Ag, fcc Cu, α-Ga and orthorhombic S₈."], "structure": {"cell": {"a": 5.564, "c": 10.528}, "sites": [[{"Cu": 0.375, "Ag": 0.625}, "4a", 0, 0, 0], ["Ga", "4b", 0, 0, 0.5], ["S", "8d", 0.2745, 0.25, 0.125]], "relaxed_in": "r²SCAN", "starting_structure": "one between the relaxed CuGaS2 and AgGaS2, both begun in the structure of CuGaS2, which is a measured one from the Crystallography Open Database"}, "values": {"band_gap_eV": 2.09, "band_gap_with_spin_orbit_eV": 2.08, "gap_type": "direct", "valence_top_at": "Γ", "conduction_bottom_at": "Γ", "bowing_at_this_x_eV": 0.52, "end_members_gaps_in_this_structure_eV": {"CuGaS2": 2.15, "AgGaS2": 2.25}, "mixing_energy_meV_per_atom": 12.8, "interaction_parameter_eV_per_shared_site": 0.218, "formation_energy_eV_per_atom": -0.651, "density_g_per_cm3": 4.59, "volume_Å3_per_atom": 20.37, "volume_above_vegards_law_percent": -0.1, "mean_nearest_neighbour_distances_Å": {"Cu–S": 2.33, "Ag–S": 2.53}}, "ground_state": {"method": "r²SCAN", "program": "dft", "energy_above_hull_meV_per_atom": 13}, "notes_on_the_results": {"notes": ["The structure is the supercell's average, in CuGaS2's symmetry, and the atoms lie up to 0.25 Å from its sites. A learned potential took the relaxation's first steps, and DFT finished it."]}, "run_times": {"this_property": ["r²SCAN single point, 2 runs (8 atoms): 7 s (75 k-points, spin-polarised) and 12 s (245 k-points) on 4 vCPUs.", "r²SCAN relaxation (8 atoms, 75 k-points, 4 steps): 6 s on 4 vCPUs (AMD EPYC 9R45).", "r²SCAN single point with band energies, 2 runs (8 atoms, 75 k-points): 4 s (bands at 3 k-points) and 11 s (bands at 61 k-points) on 4 vCPUs (AMD EPYC).", "The learned potential PET-MAD, first guess at the structure, which DFT may not use (8 atoms): 11 s on 4 vCPUs (AMD EPYC).", "r²SCAN single point, 5 runs (8 atoms): from 7 s (75 k-points, spin-polarised) to 10 s (128 k-points) on 4 vCPUs (AMD EPYC), summing to 40 s.", "r²SCAN relaxation, 2 runs (8 atoms, 75 k-points, 5 steps): 9 s each on 4 vCPUs (AMD EPYC).", "r²SCAN relaxation (128 atoms, 2×2×2 k-mesh, 4 steps): 2.3 min on 16 vCPUs (AMD EPYC).", "r²SCAN single point with band energies, 4 runs (8 atoms): from 4 s (16 k-points, bands at 2 k-points) to 10 s (75 k-points, bands at 38 k-points) on 4 vCPUs (AMD EPYC), summing to 26 s.", "r²SCAN single point with band energies (128 atoms, 1 k-point, bands at 1 k-point): 27 s on 16 vCPUs (AMD EPYC).", "The learned potential PET-MAD, relaxations of the shaken end members, with the choice of their supercell (128 atoms): 79 s on 4 vCPUs (Intel Xeon).", "HSE06 single point with band energies, 4 runs (8 atoms, bands at 2 k-points): from 14 s (16 k-points) to 20 s (5×5×5 k-mesh) on 16 vCPUs (AMD EPYC), summing to 68 s.", "icet and the learned potential PET-MAD, search for a special quasirandom structure, and its relaxation to start DFT from (128 atoms): 2.1 min on 4 vCPUs (Intel Xeon).", "r²SCAN+SOC single point with band energies, 2 runs (8 atoms, 16 k-points, bands at 2 k-points): 9 to 10 s each on 4 vCPUs (AMD EPYC).", "HSE06 single point with unfolded bands (128 atoms, 1 k-point, bands at 1 k-point): 28 min on 32 vCPUs (AMD EPYC).", "Together these used 17 vCPU-hours.", "Its runs, timed or not, include those on its pure end members."]}}